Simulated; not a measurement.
{"formula": "BaCuInSn2", "space_group": "Imm2", "property": "electric field gradients and quadrupole couplings", "method": {"name": "r²SCAN", "program": "dft", "known_error": "In our tests on 74 crystals, 83 quadrupole couplings of various elements lay typically 10% from the measured ones, and within 25% four times in five, though small ones can be far off."}, "notes": ["The gradients are for atoms at rest. Vzz is the tensor's principal value of largest size. A coupling is the size of eQVzz/h, for the isotope's tabulated quadrupole moment Q (Stone, IAEA, INDC(NDS)-0833, 2021). A site's number counts its element's sites in the structure's order.", "Spin–orbit coupling is left out, which can move the gradients at and beside In and Sn. In our tests it moved some heavy elements' by next to nothing, and Bi's in Bi₂Se₃ by over half."], "caution": "Some of these results are doubtful; see the notes after them.", "values": {"sites": {"Ba": {"Vzz_1e21_V_per_m2": 3.42, "asymmetry": 0.33, "isotope": "137Ba", "quadrupole_coupling_size_MHz": 19.5, "highest_NQR_line_MHz": 9.92}, "Cu": {"Vzz_1e21_V_per_m2": 0.51, "asymmetry": 0.98, "isotope": "63Cu", "quadrupole_coupling_size_MHz": 2.7, "highest_NQR_line_MHz": 1.55}, "In": {"Vzz_1e21_V_per_m2": 9.06, "asymmetry": 0.58, "isotope": "115In", "quadrupole_coupling_size_MHz": 169, "highest_NQR_line_MHz": 27.4}, "Sn1": {"Vzz_1e21_V_per_m2": 8.57, "asymmetry": 0.17}, "Sn2": {"Vzz_1e21_V_per_m2": 17.6, "asymmetry": 0.26}}}, "structure": {"cell": {"a": 4.789, "b": 4.914, "c": 11.336}, "sites": [["Ba", "2a", 0, 0, 0], ["Cu", "2a", 0, 0, 0.36], ["In", "2b", 0, 0.5, 0.2593], ["Sn", "2a", 0, 0, 0.5916], ["Sn", "2b", 0, 0.5, 0.7531]], "relaxed_in": "r²SCAN", "starting_structure": "a guess, made by putting other elements into another crystal's structure, and relaxing or resizing it with learned potentials"}, "ground_state": {"method": "r²SCAN", "program": "dft", "energy_above_hull_meV_per_atom": 2, "magnetic_order": "none"}, "notes_on_the_results": {"notes": ["At Cu, a coarser mesh of k-points changes the gradient by 6%.", "By Löwdin's projections, Cu's d orbitals hold 9.74 electrons, and dxy + dx²−y² − (dxz + dyz)/2 − dz² is +0.01, with z along the axis of Vzz. These counts move charge from anions to cations, so they compare only between sites with like neighbours, and to about 0.03 electron. A positive imbalance makes Vzz more positive, but uneven p orbitals, which aren't counted, often outweigh it.", "At Ba, In, Sn1 and Sn2, a coarser mesh of k-points may change the gradient by up to a quarter, or by 0.04 × 10²¹ V/m² where it is small.", "Where the asymmetry is near 1, Vzz's sign and axis say little."]}, "run_times": {"this_property": ["r²SCAN single point with electric field gradients (5 atoms, 3,200 k-points): 28 s on 16 vCPUs (AMD EPYC).", "r²SCAN single point with electric field gradients (5 atoms, 1,600 k-points): 61 s on 4 vCPUs (AMD EPYC).", "r²SCAN single point (5 atoms, 600 k-points): 32 s on 4 vCPUs (AMD EPYC).", "Together these used 14 vCPU-minutes."]}}